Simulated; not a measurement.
{"title": "A matched pair for the selective deposition of Mo: MoOCl₄, with no inhibitor, on H-terminated Si(110) and on SiO₂", "precursor": "MoOCl₄ [tetrachlorooxomolybdenum]", "co-reactant": "H₂ [hydrogen]", "series": ["Selective deposition: MoOCl₄ [tetrachlorooxomolybdenum], with no inhibitor, on two surfaces. The first is each member in turn, and the second is amorphous SiO₂ with 4.1 OH per nm²", "Selective deposition: each precursor, with no inhibitor, on two surfaces. The first is Si(110), with one H on each top Si atom, and the second is amorphous SiO₂ with 4.1 OH per nm²"], "method": "Plane-wave PAW DFT, on periodic slabs. Learned potentials quenched any glass and proposed the poses and paths, and r²SCAN+rVV10 refined the lowest, so it gives the structures, bond lengths and charges. The other functionals' energies are single points on those structures, with hybrids only where the slab has a gap. A lower pose or path may exist, and only a few sorts of first reaction were searched.", "known_errors": "Such calculations failed our test of whether they predict a measured selectivity. A kinetic rule, which we fixed beforehand, turned their energies into a call of growth on one surface, on the other, or with no selectivity. It was right for 22 of 50 published cases (44%), where always saying “no selectivity” is right for 25. Of the 25 selective cases it got 6 and had 3 backwards, and it called 9 of the other 25 selective. Where all the functionals agreed it was right for 19 of 38. On 24 further cases it got 11, as does that same guess. This tests the slabs, the energies and that rule together, and says nothing of any one energy's accuracy. The simpler comparisons of rates that are given here weren't tested themselves, and neither they nor the methods' agreement should be read as a forecast of whether or where a film grows. Each surface is one small, ideal patch, which is taken to stay as it is. A rate is that of the most reactive site that was found, however scarce, so a face with few such sites can seem as reactive as one with many. Steps, grain boundaries, dirt, later reactions, the precursor's decomposition in the gas and the growth of nuclei are left out, so a ratio of first steps' rates isn't a film's selectivity. This method's transition states missed our check against measurements: r²SCAN+rVV10 put 18 of 19, mostly of small molecules on silicon and metals, lower against the gas than experiments do, and was off by 0.38 eV on average (76% of their mean size, or 3.7 decades in a rate at 250 °C), and rev-vdW-DF2 by 0.30 eV (59%). A second check judged r²SCAN+rVV10's mean errors by pass marks that we fixed beforehand. Its measurements are mostly of small molecules, and its desorptions mostly of weakly bound ones, near 200 K. The 55 free-energy barriers to desorption from metals were 22% off, mostly too high, which passes, but is no better than guessing one value for all (rev-vdW-DF2 was 30% off, mostly too low, and misses). Without Au and Ag r²SCAN+rVV10's error is 32%, which would miss. The 31 on bare oxides and graphite were 18% off, which passes (rev-vdW-DF2 was 29% off, and misses). The 20 prefactors of desorption were 1.5 decades off, mostly too high, which only just passes, but is no better than guessing one value for all. The 16 free-energy barriers to a first reaction on metals were 26% off, mostly too low, which misses (rev-vdW-DF2 was 26% off, mostly too low, and misses). The 14 free-energy barriers to a layer's decomposition on metals were 51% off, mostly too high, which misses, and is no better than guessing one value for all (rev-vdW-DF2 was 50% off, and misses). The worst was four times too high, in a perfect layer that left its fragments no free site, and 3 more layers gave no value. The 10 chances that a precursor reacts at a collision were 4.2 decades off, too high in 8, which misses, and is no better than guessing one value for all (rev-vdW-DF2 was 4.0 decades off, too high in 8, and misses). About half of those references are our estimates from the dose that saturates a face, whereas the calculation is for its best site. The 12 chances that H₂ or CH₄ reacts at a collision with a metal were 1.6 decades off, too high in 12, which passes (rev-vdW-DF2 was 1.0 decades off, too high in 10, and passes). The 43 full layers' densities were 27% off, which misses. On metals the outcome was right for 42 of 43 molecules that react on heating, and 18 of 27 that leave whole, which misses. Another 5 of its slowest cases hadn't ended. No rate was checked for a precursor of Mo, Ru or Hf, on a native oxide, or for any precursor on a layer. The SiO₂ slab isn't in its lowest form. The values here count from the slab as it was prepared, unless they say otherwise.", "definitions": "Energies are electronic ones, in eV, with no zero-point term. A binding energy, a top and a reaction energy count from the surface and the molecule apart, and are negative where they lie lower. A reaction's top is its highest saddle, or what stands in for one, and its products may lie higher still. Its barrier is that top above the whole molecule's bound state, as it's given. No barrier was searched between that state and the gas or a path's start, so the desorption barrier is taken as the binding's size. A reaction's values are those of the site where its path was followed, and its product may lie lower at another. A table of the fastest reaction's rates takes each method's own fastest at each temperature. A star marks what is bound to the surface, and ·H a molecule or ligand that has taken up a hydrogen.", "rates": {"about": "Rates are by transition-state theory, from each named method's energies on r²SCAN+rVV10's structures, with a value for each temperature. The spread is the range of the methods' logarithms. rev-vdW-DF2 and optB88-vdW are close kin, so their agreement shows little. Gases are ideal, with their translation, rigid rotation, symmetry number and spin. Calculated vibrations are r²SCAN+rVV10's harmonic ones, of the whole molecule and of the surface's light atoms that it engages. A small imaginary one counts as real, and any under 50 cm⁻¹ is raised to that. Estimated vibrations come from a rule of ours, which turns a gas's rigid motions into soft vibrations and is fitted to calculated ones, so their prefactors are only typical ones. On 919 calculated states, most of them outside that fit, it misses the free energy's thermal part by 12% on average (about 13-fold in a rate at 280 °C), and by far more with bulky ligands, so it's shifted to match a like calculated state where there is one. Where H₂ meets a precursor's fragment, the estimate for a top or an added product is instead the median of the like calculated ones, which misses those by 7% on average. Every site is taken to cover 0.2 nm², to match the calculated one, to ignore its neighbours and to trap each molecule that strikes it while it's empty. Desorption follows from that by detailed balance. “At once” marks a constant over kT/h, about 10¹³ s⁻¹, where this theory fails and no spread is given. A reaction's rate is how fast an unreacted site is converted for good, if that were its only reaction. A product can fall back until its by-product leaves, or until a further step uses it up, which is assumed to take a second. Only the time that a site spends unreacted is counted, so a rate can exceed that step's. The rate includes the wait for a molecule, so it can't exceed the collisions, and methods that all reach that limit may still differ on the barrier. Tunnelling, other conformers and a weakly bound molecule's free gliding are left out, so the spread isn't the whole error. These are single steps on an ideal face, and not rates of growth.", "celsius": [250, 400, 550], "pressures_Pa": {"precursor": 10, "co-reactant": 100}}, "surfaces": {"H-terminated Si(110)": {"is": "Si(110), with one H on each top Si atom", "slab's_band_edges_from_the_vacuum_eV": {"r²SCAN+rVV10": {"highest_filled": -5.3, "lowest_empty": -3.23}, "HSE06-D3(BJ)": {"highest_filled": -5.52, "lowest_empty": -3.02}}}, "SiO₂": {"is": "amorphous SiO₂ with 4.1 OH per nm²", "note": "This is one patch of 1.5 nm² of one glass, whose sites differ from each other and from other patches'. It has strained small rings, and hollows about 5 Å deep.", "slab's_band_edges_from_the_vacuum_eV": {"r²SCAN+rVV10": {"highest_filled": -8.15, "lowest_empty": -1.93}, "HSE06-D3(BJ)": {"highest_filled": -9.09, "lowest_empty": -1.75}}}}, "precursor_on_the_clean_surfaces": {"H-terminated Si(110)": {"cell": "1.25 nm², 84 atoms before the gas, 2×2 k-points and 540 eV", "doubts": ["Some of these results are doubtful; see the notes after them."], "whole_molecule": {"held_by": "no bond or hydrogen bond, going by distances", "shortest_distances_Å": {"its Mo to the face's H": 2.85}, "binding_energy_eV": {"r²SCAN+rVV10": -0.63, "rev-vdW-DF2": -0.62, "optB88-vdW": -0.78, "HSE06-D3(BJ)": -0.72, "spread": "0.16 eV (25%)"}, "vibrations": "calculated", "desorption": {"log10_prefactor_per_second_at_400_C": 16.1, "log10_rate_constant_per_second": {"r²SCAN+rVV10": [11.4, 12.5, 13.1], "rev-vdW-DF2": [11.5, 12.6, 13.2], "optB88-vdW": [9.9, 11.3, 12.2], "HSE06-D3(BJ)": [10.5, 11.8, 12.6], "spread": [1.6, 1.3, 1.0]}}}, "fastest_reaction_by_r²SCAN+rVV10_at_400_C": {"equation": "Si–H* + MoOCl₄ → Si–MoOCl₃* + HCl", "doubts": ["Some of these results are doubtful; see the notes after them."], "sort": "exchange of its Cl with the face's Si–H", "lengths_at_its_top_Å": {"Si–H, parting": 5.08, "H–Cl, forming": 1.29, "Mo–Si, forming": 3.63}, "barrier_eV": {"r²SCAN+rVV10": 1.32, "rev-vdW-DF2": 1.48, "optB88-vdW": 1.5, "HSE06-D3(BJ)": 0.87, "spread": "0.63 eV (48%)"}, "top_eV": {"r²SCAN+rVV10": 0.7, "rev-vdW-DF2": 0.86, "optB88-vdW": 0.72, "HSE06-D3(BJ)": 0.15, "spread": "0.71 eV (101%)"}, "reaction_energy_with_the_by_product_in_the_gas_eV": {"r²SCAN+rVV10": 0.71, "rev-vdW-DF2": 0.66, "optB88-vdW": 0.61, "HSE06-D3(BJ)": 0.47, "spread": "0.24 eV (34%)"}, "the_same_with_the_product_settled_to_a_lower_form_which_the_rates_do_not_use_eV": {"r²SCAN+rVV10": 0.45, "rev-vdW-DF2": 0.42, "optB88-vdW": 0.35, "HSE06-D3(BJ)": -0.01, "spread": "0.46 eV (102%)"}, "desorption_barrier_of_the_by_product_eV": {"r²SCAN+rVV10": 0.23, "rev-vdW-DF2": 0.21, "optB88-vdW": 0.27, "HSE06-D3(BJ)": 0.27, "spread": "0.06 eV (26%)"}, "vibrations": "calculated", "log10_prefactor_per_second_at_400_C": 14.8, "notes_on_the_results": {"doubts": ["Another proposed path, which might be lower, came to nothing in DFT.", "The total spin changes on its way, and that crossing wasn't calculated."]}}, "log10_rate_of_the_fastest_reaction_per_site_per_second": {"r²SCAN+rVV10": [-5.4, -3.7, -2.5], "rev-vdW-DF2": [-7.0, -4.9, -3.5], "optB88-vdW": [-5.6, -3.8, -2.6], "HSE06-D3(BJ)": [-1.5, -0.5, 0.2], "spread": [5.5, 4.4, 3.7]}, "other_reactions": [{"equation": "Si–H* + MoOCl₄ → Si–(MoOCl₄·H)*", "r²SCAN+rVV10": {"top_eV": 0.57, "reaction_energy_eV": -0.26}, "notes_on_the_results": {"doubts": ["At 400 °C its product mostly falls back."]}}, {"equation": "Si–H* + MoOCl₄ → Si–Cl* + MoHOCl₃", "r²SCAN+rVV10": {"top_eV": 0.77, "reaction_energy_with_the_by_product_in_the_gas_eV": -0.2}}, {"equation": "MoOCl₄ → MoOCl₃* + Cl*, opening one of the face's Si–Si bonds", "doubts": ["Its top is the highest structure on the lowest way through all that DFT's search calculated, and may be no true saddle.", "Some of these results are doubtful; see the notes after them."], "r²SCAN+rVV10": {"top_eV": 1.06, "reaction_energy_eV": 0.44}, "notes_on_the_results": {"doubts": ["At 400 °C its product mostly falls back.", "A stretch of that way, between two like minima, has no located saddle, and a higher one may lie there.", "Its path passes through a reacted state 0.2 eV below its product in r²SCAN+rVV10, in which the new bonds aren't yet those of the equation. The reaction may stop there, and that earlier step has no rate of its own here."]}}], "notes_on_the_results": {"doubts": ["In r²SCAN+rVV10 both the bound molecule and the face have gained spin, so an electron has probably moved between them, and the binding includes that.", "D3's coefficients for Mo switch near these structures, by a step of about 0.09 eV for each such atom, so HSE06-D3(BJ)'s values are less sure."]}}, "SiO₂": {"cell": "1.45 nm², 101 atoms before the gas, 1×1 k-points and 540 eV", "whole_molecule": {"held_by": "1 bond between its Mo and the face's O and 1 hydrogen bond between its Cl and the face's H", "shortest_distances_Å": {"its Mo to the face's O": 2.42, "its Cl to the face's H": 2.36}, "its_most_stretched_bond": "Mo–Cl, by 4%", "bader_charge_of_the_bound_molecule_e": -0.02, "binding_energy_eV": {"r²SCAN+rVV10": -0.96, "rev-vdW-DF2": -0.78, "optB88-vdW": -0.95, "HSE06-D3(BJ)": -0.97, "ωB97M-V": -0.99, "spread": "0.21 eV (22%)"}, "vibrations": "calculated", "desorption": {"log10_prefactor_per_second_at_400_C": 17.2, "log10_rate_constant_per_second": {"r²SCAN+rVV10": [9.2, 11.0, 12.1], "rev-vdW-DF2": [10.9, 12.3, 13.2], "optB88-vdW": [9.3, 11.0, 12.1], "HSE06-D3(BJ)": [9.0, 10.9, 12.0], "ωB97M-V": [8.9, 10.7, 11.9], "spread": [2.0, 1.6, 1.3]}}}, "fastest_reaction_by_r²SCAN+rVV10_at_400_C": {"equation": "O–H* + MoOCl₄ → O–MoOCl₃* + HCl", "doubts": ["Some of these results are doubtful; see the notes after them."], "sort": "exchange of its Cl with the face's O–H", "lengths_at_its_top_Å": {"O–Mo, forming": 3.18}, "barrier_eV": {"r²SCAN+rVV10": 0.66, "rev-vdW-DF2": 0.58, "optB88-vdW": 0.61, "HSE06-D3(BJ)": 0.63, "ωB97M-V": 0.68, "spread": "0.10 eV (15%)"}, "top_eV": {"r²SCAN+rVV10": -0.3, "rev-vdW-DF2": -0.2, "optB88-vdW": -0.33, "HSE06-D3(BJ)": -0.34, "ωB97M-V": -0.31, "spread": "0.14 eV (47%)"}, "reaction_energy_with_the_by_product_in_the_gas_eV": {"r²SCAN+rVV10": 0.03, "rev-vdW-DF2": 0.08, "optB88-vdW": -0.03, "HSE06-D3(BJ)": -0.04, "ωB97M-V": -0.06, "spread": "0.14 eV"}, "the_same_with_the_product_settled_to_a_lower_form_which_the_rates_do_not_use_eV": {"r²SCAN+rVV10": -0.5, "rev-vdW-DF2": -0.35, "optB88-vdW": -0.5, "HSE06-D3(BJ)": -0.54, "ωB97M-V": -0.63, "spread": "0.28 eV (56%)"}, "desorption_barrier_of_the_by_product_eV": {"r²SCAN+rVV10": 0.5, "rev-vdW-DF2": 0.4, "optB88-vdW": 0.44, "HSE06-D3(BJ)": 0.42, "ωB97M-V": 0.36, "spread": "0.14 eV (28%)"}, "vibrations": "calculated", "log10_prefactor_per_second_at_400_C": 13.0, "notes_on_the_results": {"doubts": ["Its top is that of an earlier step, on the one way that DFT traced back from its path's start, and another way might be lower."]}}, "log10_rate_of_the_fastest_reaction_per_site_per_second": {"r²SCAN+rVV10": [1.4, 1.0, 0.8], "rev-vdW-DF2": [0.5, 0.3, 0.2], "optB88-vdW": [1.8, 1.3, 1.0], "HSE06-D3(BJ)": [1.9, 1.4, 1.1], "ωB97M-V": [1.6, 1.1, 0.9], "spread": [1.4, 1.1, 0.9]}, "other_reactions": [{"equation": "O–H* + MoOCl₄ → O–MoCl₄(OH)*", "doubts": ["Some of these results are doubtful; see the notes after them."], "r²SCAN+rVV10": {"top_eV": -0.11, "reaction_energy_eV": -0.13}, "notes_on_the_results": {"doubts": ["At 400 °C its product mostly falls back.", "Its product is only a shoulder just past the saddle, and no settled form of it was found."]}}]}}, "co_reactant_on_what_the_precursor_leaves_at_250_C": {"SiO₂": {"the_fragment": "It's the product of O–H* + MoOCl₄ → O–MoOCl₃* + HCl. The fragment is taken as given. By r²SCAN+rVV10 at 250 °C and 10 Pa it forms at 10^1.4 s⁻¹ for each site. That first reaction has doubts of its own. An atom that is called the face's may be the fragment's.", "cell": "1.45 nm², 105 atoms before the gas, 1×1 k-points and 540 eV", "whole_molecule": {"held_by": "no bond or hydrogen bond, going by distances", "shortest_distances_Å": {"its H to the face's Cl": 3.47}, "bader_charge_of_the_bound_molecule_e": 0.0, "binding_energy_eV": {"r²SCAN+rVV10": -0.02, "rev-vdW-DF2": -0.02, "optB88-vdW": -0.03, "HSE06-D3(BJ)": -0.04, "ωB97M-V": -0.03, "spread": "0.02 eV"}, "vibrations": "calculated", "desorption": {"log10_prefactor_per_second_at_400_C": 11.1, "log10_rate_constant_per_second": {"r²SCAN+rVV10": [12.0, 11.8, 11.6], "rev-vdW-DF2": [11.9, 11.8, 11.6], "optB88-vdW": [11.9, 11.7, 11.6], "HSE06-D3(BJ)": [11.8, 11.7, 11.5], "ωB97M-V": [11.9, 11.7, 11.6], "spread": [0.2, 0.1, 0.1]}}}, "fastest_reaction_by_r²SCAN+rVV10_at_400_C": {"equation": "MoOCl₃* + H₂ → MoHOCl₂* + HCl", "sort": "transfer of its hydrogen to the fragment's Cl", "lengths_at_its_top_Å": {"H–H, parting": 0.79, "H–Cl, forming": 2.05, "Mo–H, forming": 2.06}, "barrier_eV": {"r²SCAN+rVV10": 1.24, "rev-vdW-DF2": 1.26, "optB88-vdW": 1.28, "HSE06-D3(BJ)": 1.26, "ωB97M-V": 1.21, "spread": "0.07 eV (6%)"}, "top_eV": {"r²SCAN+rVV10": 1.21, "rev-vdW-DF2": 1.24, "optB88-vdW": 1.25, "HSE06-D3(BJ)": 1.22, "ωB97M-V": 1.18, "spread": "0.07 eV (6%)"}, "reaction_energy_with_the_by_product_in_the_gas_eV": {"r²SCAN+rVV10": 1.04, "rev-vdW-DF2": 1.02, "optB88-vdW": 1.09, "HSE06-D3(BJ)": 0.84, "ωB97M-V": 0.74, "spread": "0.35 eV (34%)"}, "desorption_barrier_of_the_by_product_eV": {"r²SCAN+rVV10": 0.39, "rev-vdW-DF2": 0.35, "optB88-vdW": 0.45, "HSE06-D3(BJ)": 0.42, "ωB97M-V": 0.39, "spread": "0.10 eV (26%)"}, "vibrations": "calculated", "log10_prefactor_per_second_at_400_C": 8.9}, "log10_rate_of_the_fastest_reaction_per_site_per_second": {"r²SCAN+rVV10": [-8.8, -6.0, -4.2], "rev-vdW-DF2": [-9.0, -6.2, -4.3], "optB88-vdW": [-9.1, -6.2, -4.4], "HSE06-D3(BJ)": [-8.8, -6.0, -4.2], "ωB97M-V": [-8.5, -5.8, -4.0], "spread": [0.6, 0.4, 0.4]}, "other_reactions": [{"equation": "MoOCl₃* + H₂ → MoHCl₃(OH)*", "r²SCAN+rVV10": {"top_eV": 2.19, "reaction_energy_eV": 1.09}, "notes_on_the_results": {"doubts": ["At 400 °C its product mostly falls back."]}}]}}, "comparison": {"about": "These are calculated steps on ideal slabs, and no forecast of whether or where a film grows, even where the methods agree. A rule that we built on such steps called 22 of 50 published cases of selective deposition rightly (44%), where always saying “no selectivity” gets 25. What follows comes from the same states as the rates above. The precursor's uptake is how often an empty site gains it for at least a second. Where the bound molecule stays that long, every collision is assumed to count, less any that a calculated saddle before that state turns back. Otherwise it's the collisions times the chance of its likeliest reaction that leaves its central atom there. It has a range where a product can fall back or carry that atom off, or where the whole molecule, if it ignored its neighbours, would fill most sites but leaves within a second, as the further step that uses that state up takes a second or no time. Where r²SCAN+rVV10 has a by-product leave within that second, its calculated exit is the further step, and gives no range.", "log10_of_the_precursor's_uptake_on_H-terminated Si(110)_over_that_on_SiO₂": {"r²SCAN+rVV10": ["-6.8 to -5.6", -4.7, -3.3], "rev-vdW-DF2": ["-7.5 to -4.1", "-5.2 to -2.5", "-3.7 to -1.5"], "optB88-vdW": ["-7.4 to -4.2", "-5.1 to -2.7", "-3.7 to -1.6"], "HSE06-D3(BJ)": [-3.4, -1.9, -0.9], "spread": [4.1, 3.3, 2.8]}, "at_400_C": "By r²SCAN+rVV10, on H-terminated Si(110) the precursor is taken up by reacting (Si–H* + MoOCl₄ → Si–MoOCl₃* + HCl), at about 10^-4 s⁻¹. On H-terminated Si(110) that reaction may have an easier way than the one that is given, so the rate may be too low. On H-terminated Si(110) every H is taken to stay, but some may leave as H₂ at this temperature, and the uptake at the freed atoms, which is left out, could be far faster and so overturn any lead of the other face's. On SiO₂ the precursor is taken up by reacting (O–H* + MoOCl₄ → O–MoOCl₃* + HCl), at about 10^1 s⁻¹. On SiO₂ that reaction may have an easier way than the one that is given, so the rate may be too low. Its calculated uptake is at least tenfold faster on SiO₂ by all 4 methods."}, "run_times": {"about": "Measured hours of all the calculations that this pair draws on, most of which other records share. A card is a GPU.", "programs": ["dft", "dft", "PET-MAD-S 1.6.0", "simple-dftd3 1.7"], "r²SCAN+rVV10": {"core_hours": 699.7}, "rev-vdW-DF2": {"core_hours": 29.88}, "optB88-vdW": {"core_hours": 32.52}, "HSE06-D3(BJ)": {"core_hours": 167.73, "card_hours": 0.06}, "ωB97M-V": {"core_hours": 26.57, "card_hours": 0.13}, "searches, and other runs": {"core_hours": 156.29, "card_hours": 0.19}}}